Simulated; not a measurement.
{"property": "formation energy and charge levels of a defect in a 2D semiconductor or insulator", "host": "monolayer MoSe₂ (2H)", "formula": "MoSe2", "defect": "Ge on a site of Se", "symbol": "Ge_Se", "series": ["Atoms on a site of Se, in monolayer MoSe₂, with what is put in changing", "Monolayers with Ge on the site of an anion, with the host changing"], "method": "Plane-wave PAW DFT in our DFT code, on a free-standing monolayer that repeats only in its plane, with no symmetry and no vibrations. r²SCAN+rVV10 made 79 rough relaxations in a cell of 48 sites at one k-point, from different sites, remade bonds, random moves and net spins, and from the lowest neutral shapes among 120 relaxations in the learned potential PET-MAD and in another. r²SCAN+rVV10 relaxed the lowest few at each charge in the main cell of 108 sites at Γ, and HSE06, which has no dispersion here, relaxed the lowest few of those, and each charge's shape at the next. r²SCAN+rVV10 also tried HSE06's lowest. rev-vdW-DF2 relaxed only r²SCAN+rVV10's lowest, or failing that HSE06's. Each of these three functionals has its own lattice, which is held. Forces were brought under 0.025 eV/Å. The charges from −2 to +2 were tried. The screened hybrid is a single point on HSE06's structure. It is r²SCAN with a share of exact exchange that follows the sheet's calculated screening, from 6% at short range to 100% at long range. Spin–orbit coupling is only in the values that name it, which are single points with any moment along the normal. Each listed charge's lowest state in the main cell was tested by our DFT code's search for lower electronic states. A charged cell is corrected to a lone defect by our own form of the dielectric-slab correction (after Komsa and others, Phys. Rev. X 4, 031044), with r²SCAN+rVV10's static polarisabilities and the far atoms' potentials. VASP 6.6.1 repeated r²SCAN+rVV10's structures as single points.", "lab_check_and_known_error": "This kind missed its lab check for levels, sites and ionisation energies, and passed it for the type of doping. The levels were measured by tunnelling in Mo and W dichalcogenides on substrates, while these sheets are free, and are themselves uncertain by 0.1 to 0.35 eV. With spin–orbit shifts added, HSE06's one-electron levels missed 21 measured depths by 0.30 eV on average (14% of the gap, against a mark of 10%), mostly by being shallower, and ordered 87% of clearly different pairs rightly. Its charge transition levels missed 12 by 0.29 eV (15%), the screened hybrid's by 0.27 (14%), and both ordered only 55% rightly. HSE06 had the measured type of doping in 24 of 26 cases, and the site, shape or spin in 10 of 14, some of them measured on thicker crystals, and two hosts' ionisation energies missed by 3% on average. Before doubtful measurements were set aside those were 25 of 29, 10 of 15 and, for three hosts, 6%. No formation energy was checked against a measurement. In r²SCAN+rVV10, and mostly in Mo and W dichalcogenides, a cell about twice as large moved formation energies and levels by 0.02 eV on average (under 1% of the mean energy or gap), though a shallow carrier's can move by 0.2. In that functional VASP repeated 49 formation energies to 0.02 eV on average (0.7% of their mean size), and 99 levels to under 0.01 eV (0.3% of the gap). In 59 cases from across this kind, a search with three times the starts found an HSE06 state that was over 0.1 eV lower (4% of a typical gap) at 10 of 195 charges, by up to 0.85 eV, though at none in a Mo or W dichalcogenide.", "definitions": "A defect counts as named while its guests stay near their sites and no other atom leaves its own by most of a bond. Other defects of the same atoms, such as swaps, weren't searched in full. Charge transition levels are thermodynamic, between the lowest shapes and spins found at each charge, and include the weakly screened energy of charging a sheet in vacuum. Of the band gaps, only the screened hybrid's and G₀W₀'s have that energy too, so a level just beyond another method's edge (a negative depth) can be inside a free sheet's gap. The screened hybrid's depths can be a few tenths of an eV too large, as its gap is mostly wider than G₀W₀'s and lacks spin–orbit coupling. A substrate or a dielectric would narrow the gap, and make donors and acceptors shallower. A carrier spreads over the cell if its mean weight on the outer half of the atoms is over 60% of that on all. A charge that is only such a carrier isn't counted, and a method that doesn't hold a charge has no value for its levels. A defect that is positive at mid-gap acts as a donor, and one that is negative as an acceptor, while a neutral one may still be a deep trap. There two charges are given where a level lies within 0.1 eV, and a neutral defect's spread carrier counts as given up. The screening length is 2π times the in-plane polarisability. One-electron levels are Kohn–Sham eigenvalues above that method's valence band, aligned by the far atoms with no charge correction. They're among the ten bands on either side of the last filled one, less those that spread over the cell. Without spin or spin–orbit coupling each holds two electrons. HSE06's solid reservoirs have r²SCAN+rVV10's cells, which are scaled to its own minimum unless they hold layers, chains or molecules. In a limit that is rich in one of the host's elements, the monolayer sets the other's, and no further compound is considered. A method in which the monolayer is unstable against its elements has no such limits. Heights count from the bent sheet, and nearest atoms are in Å from the defect's middle, with z along the normal. Moments are Hirshfeld's. A small v is a vacancy.", "notes": ["In HSE06 the level to the charge +2 lies well inside the valence band, and isn't listed.", "In the screened hybrid the charge -2 is stable over less than 0.15 eV, which is within the method's error."], "host_values": {"lattice_constants_Å": {"HSE06": [3.281], "r²SCAN+rVV10": [3.304], "rev-vdW-DF2": [3.304]}, "bonds_in_HSE06_Å": {"Mo–Se": [2.51]}, "band_gap_eV": {"HSE06": 1.98, "screened hybrid": 2.44, "r²SCAN+rVV10": 1.57, "rev-vdW-DF2": 1.49, "r²SCAN+rVV10 with spin–orbit coupling": 1.46, "G₀W₀ from r²SCAN, on HSE06's structure": 2.18}, "valence_band_from_the_vacuum_eV": {"HSE06": -5.72, "screened hybrid": -5.99, "r²SCAN+rVV10": -5.58, "rev-vdW-DF2": -5.53, "r²SCAN+rVV10 with spin–orbit coupling": -5.48}, "static_screening_length_in_r²SCAN+rVV10_Å": 49.5, "carriers_trapped_by_the_perfect_sheet": {"about": "In the same cells and methods, the sheet with no defect was searched for a pair of holes or of electrons that traps itself, from joined atoms and broken bonds, and in HSE06 for a single carrier, from a few distortions. A positive depth means that they are lower trapped than in the band, and a negative one that the state is metastable. No barrier to trapping was calculated, and none of this was checked against a measurement.", "states": [{"carriers": "an electron", "structure_in_HSE06": "No bond is made or broken. The largest moment is 0.53 μB, on Mo.", "transition": "(0/-1)", "below_the_conduction_band_eV": {"HSE06": -0.29, "screened hybrid": -0.07}}]}, "formation_energy_eV_per_formula_unit": {"HSE06": -2.31, "r²SCAN+rVV10": -2.05, "rev-vdW-DF2": -1.85}}, "formation_energy_when_neutral_eV": {"from diamond-structure Ge and solid Se (P3_121)": {"HSE06": 3.0, "r²SCAN+rVV10": 3.0, "rev-vdW-DF2": 2.75, "r²SCAN+rVV10 in VASP": 3.0}, "on the two limits": "They are lower bounds, since a guest's own compounds with the host's elements may form first, which can raise them by several eV.", "Mo-rich, with Ge from diamond-structure Ge": {"HSE06": 1.85, "r²SCAN+rVV10": 1.98, "rev-vdW-DF2": 1.83}, "Se-rich, with Ge from diamond-structure Ge": {"HSE06": 3.0, "r²SCAN+rVV10": 3.0, "rev-vdW-DF2": 2.75}}, "charge_with_the_Fermi_level_at_mid_gap": {"HSE06": "0 or -1", "screened hybrid": "0 or -1", "r²SCAN+rVV10": "0 or -1", "rev-vdW-DF2": "0 or -1"}, "charges_stable_within_the_gap": {"HSE06": [0, -1], "screened hybrid": [1, 0, -1, -2]}, "charge_transition_levels": [{"transition": "(+1/0)", "caution": "Some of these results are doubtful; see the notes after them.", "from_the_vacuum_eV": {"HSE06": -5.84, "screened hybrid": -5.78, "r²SCAN+rVV10": -5.91, "rev-vdW-DF2": -5.72, "r²SCAN+rVV10 with spin–orbit coupling": -5.89, "r²SCAN+rVV10 in VASP": -5.9}, "above_the_valence_band_eV": {"HSE06": -0.12, "screened hybrid": 0.21, "r²SCAN+rVV10": -0.33, "rev-vdW-DF2": -0.18, "r²SCAN+rVV10 with spin–orbit coupling": -0.41}, "below_the_conduction_band_eV": {"HSE06": 2.09, "screened hybrid": 2.23, "r²SCAN+rVV10": 1.9, "rev-vdW-DF2": 1.68, "r²SCAN+rVV10 with spin–orbit coupling": 1.87}, "notes_on_the_results": {"caution": ["At the charge +1 the carrier is lower when spread over the cell in r²SCAN+rVV10, where a higher state that holds it is counted."]}}, {"transition": "(0/-1)", "from_the_vacuum_eV": {"HSE06": -4.72, "screened hybrid": -4.79, "r²SCAN+rVV10": -4.75, "rev-vdW-DF2": -4.71, "r²SCAN+rVV10 with spin–orbit coupling": -4.75, "r²SCAN+rVV10 in VASP": -4.76}, "above_the_valence_band_eV": {"HSE06": 1.0, "screened hybrid": 1.19, "r²SCAN+rVV10": 0.83, "rev-vdW-DF2": 0.82, "r²SCAN+rVV10 with spin–orbit coupling": 0.73}, "below_the_conduction_band_eV": {"HSE06": 0.97, "screened hybrid": 1.25, "r²SCAN+rVV10": 0.75, "rev-vdW-DF2": 0.67, "r²SCAN+rVV10 with spin–orbit coupling": 0.73}}, {"transition": "(-1/-2)", "from_the_vacuum_eV": {"HSE06": -3.6, "screened hybrid": -3.62, "r²SCAN+rVV10": -3.64, "rev-vdW-DF2": -3.78, "r²SCAN+rVV10 with spin–orbit coupling": -3.64, "r²SCAN+rVV10 in VASP": -3.65}, "above_the_valence_band_eV": {"HSE06": 2.12, "screened hybrid": 2.36, "r²SCAN+rVV10": 1.94, "rev-vdW-DF2": 1.75, "r²SCAN+rVV10 with spin–orbit coupling": 1.84}, "below_the_conduction_band_eV": {"HSE06": -0.14, "screened hybrid": 0.07, "r²SCAN+rVV10": -0.37, "rev-vdW-DF2": -0.26, "r²SCAN+rVV10 with spin–orbit coupling": -0.38}, "notes_on_the_results": {"caution": ["In HSE06 and the screened hybrid the perfect sheet's own level for trapped electrons is deeper than this one or within 0.2 eV of it, so in this step the defect holds them little better, if at all."]}}], "agreement_of_the_methods": "HSE06, r²SCAN+rVV10 and rev-vdW-DF2 agree on the sign of the formation energy from the elements, and span 0.25 eV, or 8% of the largest. HSE06, screened hybrid, r²SCAN+rVV10 and rev-vdW-DF2 agree on its charge at mid-gap, though a level lies close to there. From the vacuum, the 4 functionals' (+1/0) levels span 0.19 eV, or 10% of HSE06's gap. From the vacuum, the 4 functionals' (0/-1) levels span 0.08 eV, or 4% of HSE06's gap. From the vacuum, the 4 functionals' (-1/-2) levels span 0.18 eV, or 9% of HSE06's gap.", "states": [{"charge": 1, "method": "HSE06", "net_spin_μB": 1, "structure": "One Ge lies 0.47 Å outwards and 0.16 Å sideways from a site of Se, with 3 Mo at 2.80 (×2) and 2.91 Å.", "largest_moments_μB": ["Mo 0.43", "Mo 0.35", "Mo -0.16", "Ge 0.14"], "Bader_charges_e": ["Ge +0.27"], "one_electron_levels_in_the_gap_eV": {"HSE06": ["0.71: up, empty, 55% on Mo, 28% on Se, 17% on Ge", "0.76: down, empty, 55% on Mo, 28% on Se, 18% on Ge", "0.83: down, empty, 55% on Mo, 28% on Se, 18% on Ge"], "r²SCAN+rVV10 with spin–orbit coupling": ["0.23: empty", "0.29: empty", "0.35: empty"]}, "charge_correction_eV": 0.71, "nearest_atoms": ["Ge 0.00 0.00 2.05", "Mo 1.68 0.96 -0.12", "Mo 0.19 -1.75 -0.13", "Mo -1.44 1.04 -0.13", "Se -1.44 -2.67 1.60", "Se -3.06 0.10 1.60", "Se 1.70 2.83 1.59", "Se 3.31 0.06 1.59", "Se 1.76 -2.71 1.59", "Se -1.48 2.88 1.59", "Se 0.12 0.08 -1.83"], "next_states_found": [{"higher_by_eV": {"HSE06": 0.05}, "net_spin_μB": 1, "structure": "One Ge lies 0.40 Å inwards from a site of Se, with 3 Mo at 2.43 (×2) and 2.45 Å and 1 Se at 2.74 Å."}, {"higher_by_eV": {"HSE06": 0.13}, "net_spin_μB": 3, "structure": "One Ge lies 0.11 Å outwards from a site of Se, with 3 Mo at 2.60 Å."}]}, {"charge": 0, "method": "HSE06", "net_spin_μB": 0, "structure": "One Ge lies 0.40 Å inwards from a site of Se, with 3 Mo at 2.43 Å and 1 Se at 2.75 Å.", "Bader_charges_e": ["Ge +0.14"], "one_electron_levels_in_the_gap_eV": {"HSE06": ["1.40: empty, 41% on Ge, 35% on Mo, 25% on Se"], "r²SCAN+rVV10 with spin–orbit coupling": ["0.91 (×2): empty"]}, "nearest_atoms": ["Ge 0.00 0.00 1.25", "Mo 0.00 -2.07 -0.02", "Mo 1.79 1.04 -0.02", "Mo -1.80 1.04 -0.02", "Se 0.00 0.00 -1.50", "Se -3.32 0.00 1.66", "Se -1.66 2.88 1.66", "Se 1.66 -2.88 1.66", "Se -1.66 -2.88 1.66", "Se 3.32 0.00 1.66", "Se 1.66 2.88 1.66"], "next_states_found": [{"higher_by_eV": {"HSE06": 0.13}, "net_spin_μB": 2, "structure": "One Ge lies 0.37 Å outwards from a site of Se, with 3 Mo at 2.77 Å."}, {"higher_by_eV": {"HSE06": 0.2}, "net_spin_μB": 2, "structure": "One Ge lies 0.09 Å sideways from a site of Se, with 3 Mo at 2.52 (×2) and 2.62 Å."}]}, {"charge": -1, "method": "HSE06", "net_spin_μB": 1, "structure": "One Ge lies 0.07 Å inwards from a site of Se, with 3 Mo at 2.52 Å.", "largest_moments_μB": ["Ge 0.54", "Mo 0.09", "Mo 0.09", "Mo 0.09"], "Bader_charges_e": ["Ge +0.01"], "one_electron_levels_in_the_gap_eV": {"HSE06": ["0.13 (×3): up, filled, 60% on Mo, 23% on Se, 16% on Ge", "0.21 (×2): down, filled, 65% on Mo, 25% on Se, 10% on Ge", "1.57: down, empty, 42% on Ge, 36% on Mo, 22% on Se"], "r²SCAN+rVV10 with spin–orbit coupling": ["0.01: filled", "0.06: filled", "0.15 (×2): filled", "0.21: filled", "1.12: empty"]}, "charge_correction_eV": 0.72, "nearest_atoms": ["Ge 0.00 0.00 1.56", "Mo 0.00 -1.95 -0.04", "Mo -1.69 0.97 -0.04", "Mo 1.69 0.97 -0.04", "Se 0.00 0.00 -1.64", "Se -1.63 2.84 1.64", "Se 1.64 -2.83 1.64", "Se 3.27 0.00 1.64", "Se 1.64 2.84 1.64", "Se -3.27 0.00 1.64", "Se -1.64 -2.83 1.64"], "next_states_found": [{"higher_by_eV": {"HSE06": 0.21}, "net_spin_μB": 1, "structure": "One Ge lies 0.26 Å outwards and 0.07 Å sideways from a site of Se, with 3 Mo at 2.67, 2.69 and 2.74 Å."}]}, {"charge": -2, "method": "HSE06", "net_spin_μB": 0, "structure": "One Ge lies 0.16 Å outwards from a site of Se, with 3 Mo at 2.64 Å.", "Bader_charges_e": ["Ge -0.05"], "one_electron_levels_in_the_gap_eV": {"HSE06": ["0.58 (×2): filled, 58% on Mo, 27% on Se, 16% on Ge", "0.64: filled, 46% on Ge, 35% on Mo, 18% on Se"], "r²SCAN+rVV10 with spin–orbit coupling": ["0.49 (×2): filled", "0.54 (×2): filled", "0.62 (×2): filled"]}, "charge_correction_eV": 2.96, "nearest_atoms": ["Ge 0.00 0.00 1.78", "Mo -1.63 0.95 -0.07", "Mo 0.00 -1.89 -0.07", "Mo 1.64 0.94 -0.07", "Se -3.23 0.00 1.62", "Se 1.62 -2.80 1.62", "Se 1.62 2.80 1.62", "Se -1.62 2.80 1.62", "Se 3.24 0.00 1.62", "Se -1.62 -2.80 1.62", "Se 0.00 0.00 -1.71"]}], "lowest_neutral_shapes_of_the_search": [{"method": "r²SCAN+rVV10, roughly, in the small cell", "above_the_lowest_eV": 0.0, "net_spin_μB": 0, "structure": "One Ge lies 0.41 Å inwards from a site of Se, with 3 Mo at 2.44 Å and 1 Se at 2.77 Å."}, {"method": "r²SCAN+rVV10, roughly, in the small cell", "above_the_lowest_eV": 0.17, "net_spin_μB": 2, "structure": "One Ge lies 0.08 Å sideways from a site of Se, with 3 Mo at 2.52, 2.54 and 2.62 Å."}, {"method": "r²SCAN+rVV10, roughly, in the small cell", "above_the_lowest_eV": 0.17, "net_spin_μB": 2, "structure": "One Ge lies 0.35 Å outwards from a site of Se, with 3 Mo at 2.76 Å."}], "run_times": ["r²SCAN+rVV10 single point in our DFT code (48 atoms): 16 s on 4 vCPUs (AMD EPYC).", "r²SCAN+rVV10 rough relaxations of the search, up to eight in turn, in our DFT code, 20 runs (48 atoms): 60 to 1,058 s each on 4 vCPUs (AMD EPYC, Intel Xeon).", "relaxations with a learned potential, and not DFT (48 atoms): 7 s on one shared H100.", "relaxations with the learned potential PET-MAD, and not DFT (48 atoms): 61 s on 16 vCPUs (Intel Xeon).", "r²SCAN+rVV10 single point in our DFT code, 7 runs (108 atoms): 37 to 130 s each on 16 vCPUs (AMD EPYC, Intel Xeon).", "r²SCAN+rVV10 relaxation in our DFT code, 15 runs (108 atoms): 56 to 509 s each on 16 vCPUs (AMD EPYC, Intel Xeon).", "HSE06 single point in our DFT code (108 atoms): 18 s on one H200.", "HSE06 relaxation in our DFT code, 12 runs (108 atoms): 12 to 36 s each on one H200.", "HSE06 relaxation in our DFT code, 3 runs (108 atoms): 17 to 24 s each on one H100.", "HSE06 search for a lower electronic state in our DFT code, 2 runs (108 atoms): 858 to 3,103 s each on 32 vCPUs (AMD EPYC, Intel Xeon).", "r²SCAN+rVV10 search for a lower electronic state in our DFT code, 7 runs (108 atoms): 231 to 1,261 s each on 16 vCPUs (AMD EPYC, Intel Xeon).", "screened hybrid single point in our DFT code (108 atoms): 23 s on one H200.", "screened hybrid single point with a search for a lower electronic state in our DFT code, 2 runs (108 atoms): 44 to 46 s each on one H100.", "rev-vdW-DF2 single point in our DFT code (108 atoms): 30 s on 16 vCPUs (AMD EPYC).", "rev-vdW-DF2 relaxation with a search for a lower electronic state in our DFT code, 5 runs (108 atoms): 69 to 256 s each on 16 vCPUs (AMD EPYC, Intel Xeon).", "r²SCAN+rVV10 spin–orbit single point in our DFT code (108 atoms): 14 s on one H200.", "r²SCAN+rVV10 spin–orbit single point with a search for a lower electronic state in our DFT code, 2 runs (108 atoms): 20 to 21 s each on one H100.", "HSE06 search for a lower electronic state in our DFT code, 4 runs (108 atoms): 37 to 63 s each on one H200.", "screened hybrid single point with a search for a lower electronic state in our DFT code, 3 runs (108 atoms): 48 to 116 s each on one H200.", "r²SCAN+rVV10 spin–orbit single point with a search for a lower electronic state in our DFT code, 3 runs (108 atoms): 19 to 42 s each on one H200."]}